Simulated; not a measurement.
{"formula": "La4Os6O19", "space_group": "I23", "property": "surface energy and work function", "of": {"face": "(1 1 0)", "terminations": ["O, with LaO3 at 0.41 Å beneath it as cut", "O, with Os at 1.09 Å beneath it as cut"]}, "method": {"name": "r²SCAN on a slab", "program": "dft", "known_error": "In our r²SCAN tests on four faces of Fe and Ni, work functions were 0.25 to 1.0 eV too low, and Fe's mean surface energy matched measurement; other magnets' are untested."}, "notes": ["The slab was started in the crystal's magnetic order, and no other was tried at the face.", "The surface stress is rough: in our test on one face of a metal, it went from 0.8 to 1.9 N/m with the mesh and the thickness.", "The moments are sizes, for each element's outermost atoms, however deep those lie. Each is within a sphere whose radius is about 0.4 of its atom's shortest bond, so a change in that bond at the face changes the value by that alone.", "The cut isn't flat, but goes round some atoms.", "The cut breaks 13.8 La–O (2.50 to 2.94 Å) and 6.9 Os–O (1.95 to 2.00 Å) bonds per nm², for the two new faces together.", "The slab's two sides differ, so its energy and stress are their means, and any pair of numbers is in the order of the terminations.", "The slab is bare and stoichiometric. A learned potential (PET-OMat) chose its cut and starting positions, from which r²SCAN relaxed it, with its middle held. A reconstruction may have been missed, and no other thickness was tried.", "The values leave out spin–orbit coupling.", "The remaining notes are on the crystal's structure and ground state.", "Without a U, r²SCAN can turn an insulating oxide or halide with moments into a metal.", "The magnetic orders were compared without spin–orbit coupling, which is strong on Os, and can change which is lowest.", "r²SCAN can give a metal moments that are too large, or that the real one lacks, and can choose the wrong order."], "caution": "Some of these results are doubtful; see the notes after them.", "structure": {"cell": {"a": 9.048}, "sites": [["La", "8c", 0.1594, 0.1594, 0.1594], ["Os", "12e", 0.3649, 0.5, 0], ["O", "2a", 0, 0, 0], ["O", "12d", 0.3237, 0, 0], ["O", "24f", 0.0226, 0.3441, 0.7169]], "relaxed_in": "r²SCAN", "starting_structure": "a measured one from the Crystallography Open Database", "slab": {"atoms": 58, "thickness_A": 12.8, "surface_cell": {"a": 7.84, "b": 7.84, "gamma": 109.5}}}, "values": {"mean_surface_energy_J_per_m2": 1.44, "work_function_eV": [4.6, 3.98], "mean_tensile_surface_stress_averaged_over_directions_N_per_m": 0.6, "outer_atoms_move_out_from_slab_middle_A": [{"O": -0.02}, {"O": 0.64}], "moment_within_spheres_of_topmost_atoms_μB": [{"Os": 0.48}, {"Os": 0.15}], "their_moment_within_spheres_in_the_crystal_μB": [{"Os": 0.58}, {"Os": 0.63}]}, "ground_state": {"method": "r²SCAN", "program": "dft", "energy_above_hull_meV_per_atom": 0, "magnetic_order": "ferrimagnetic"}, "notes_on_the_results": {"notes": ["Relaxing moves O atoms by up to 1.8 Å, so the values are of a face that has rearranged, and may no longer end as it was cut.", "Another cut of this face gives 1.38 J/m², as the mean of its two sides.", "The remaining notes are on the crystal's structure and ground state.", "In its magnetic order, a distortion shifts atoms by up to 0.01 Å, which is averaged out in the structure that is given.", "Spin–orbit coupling takes the ground state's density of states at the Fermi level from 0.03 to 0.09 per eV per atom."]}, "run_times": {"this_property": ["The learned potential PET-OMat, first guess at the structure, which DFT may not use (29 atoms): 11 s on 4 vCPUs (AMD EPYC).", "The learned potential PET-OMat, screening and relaxations of candidate slabs, 4 runs: from 2.9 min (at most 96 atoms, 1 face) to 8.7 min (at most 159 atoms, 4 faces) on 16 vCPUs (AMD EPYC), summing to 19 min.", "r²SCAN relaxation in a fixed cell, 4 runs (spin-polarised, cell with vacuum): from 4.5 min (58 atoms, 25 k-points, 9 steps) to 21 min (87 atoms, 15 k-points, 20 steps) on 16 vCPUs (AMD EPYC), summing to 49 min.", "r²SCAN relaxation in a fixed cell (87 atoms, 16 k-points, spin-polarised, cell with vacuum, 8 steps): 12 s on one H100 GPU.", "r²SCAN single point, 5 runs (spin-polarised): from 3.2 min (58 atoms, 49 k-points, cell with vacuum) to 8.1 min (87 atoms, 35 k-points, cell with vacuum) on 16 vCPUs (AMD EPYC), summing to 27 min.", "r²SCAN single point, 3 runs (spin-polarised): from 9 s (29 atoms, 539 k-points) to 24 s (87 atoms, 35 k-points, cell with vacuum) on one H100 GPU, summing to 43 s.", "r²SCAN single point with band energies (87 atoms, 35 k-points, bands at 17 k-points, spin-polarised, cell with vacuum): 10 min on 16 vCPUs (AMD EPYC).", "Together these used 28 vCPU-hours and 55 s of an H100.", "These runs were for 5 cuts of its faces together."]}}